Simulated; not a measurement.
{"property": "how strain changes a hop's barrier", "host": "α-Al2O3", "formula": "Al2O3", "defect": "an interstitial Pt", "symbol": "Pt_i", "method": "Plane-wave PAW DFT, in a supercell of 190 sites with one k-point away from Γ, Gaussian smearing of 0.01 eV and no symmetry, at 0 K and without vibrations, dispersion or spin–orbit coupling. The starts are the lowest form and the highest saddle of the lowest path for long-range travel that a search with elastic bands had found in r²SCAN, without strain and with an older build. r²SCAN relaxed the atoms to 0.005 eV/Å without strain, and to 0.01 at each strain of the series. The saddle, to twice those forces, came from a minimum-mode search that tested its curvature and order once but not its ends, and was mostly followed by relaxations across that mode and our own Newton steps along it. HSE06 and PBEsol each moved the atoms again, without strain. Each method has its own lattice and elastic constants, and its cutoff's middle is 570 eV in r²SCAN, 510 eV in HSE06 and 510 eV in PBEsol. Each relaxed cell was searched for lower electronic states. A strained one starts from the unstrained structure and magnetic order, so another form may come lower under strain. Dipoles come from the stress less the perfect supercell's, averaged over the defect's own symmetry.", "known_error": "This kind missed its check against measurements. The main methods missed five measured migration volumes, all small, by 93% of their mean size on average. Only one was in a host with a gap, germanium, where r²SCAN has the right sign but over twice the size. No saddle's anisotropy was checked. A migration volume can depend on the supercell's size, mostly in oxides and Ge. In r²SCAN a larger supercell changed 13 of 77 migration volumes by over 10% and 0.5 Å³, with a median of 19% among those. Ten of them were among the 32 in oxides, and two among the five in Ge.", "definitions": "Strain and stress are positive in tension. The conventional cell's a lies along x and its b in the plane of x and y, and tensors are listed as xx, yy, zz, yz, xz and xy. The elastic dipole is minus the formation energy's slope in the strain, with the atoms' chemical potentials fixed. The relaxation volume is that energy's slope in the pressure, where 1 Å³ is 6.24 meV/GPa. It's the crystal's change of volume at a fixed number of sites. An atom's listed neighbours are only its nearest, and may leave out bonds that are over about a tenth longer. The barrier is the saddle's energy over the lowest form's, which needn't lie beside it, and leaves out the defect's formation. The migration dipole is the saddle's less the mean over the lowest form's orientations, and a positive migration volume means that pressure raises the barrier. Under biaxial strain the crystal is a film on the named plane with a free face, and under uniaxial stress a bar along the named direction with free sides, both by linear elasticity. Slopes are for the printed orientation under each equivalent plane or direction. The series takes at each sign the one that lowers the energy most, as if the defect could turn, and does so for the form and the saddle separately, so it gives the easiest copy of this hop, which needn't be enough for long-range travel. The barrier's slopes hold only while a strain splits the lowest form's orientations by less than kT.", "notes": ["In the search its energy depended noticeably on the supercell's size.", "Another form lay within 0.15 eV of the lowest, and could fall below it under strain.", "This charge needn't be the stable one at a given Fermi level."], "host_crystal": {"space_group": "R-3c", "a_b_c_Å": {"r²SCAN": [4.759, 4.759, 12.996], "HSE06": [4.753, 4.753, 12.98], "PBEsol": [4.774, 4.774, 13.014]}, "volume_per_atom_Å3": {"r²SCAN": 8.5, "HSE06": 8.46, "PBEsol": 8.56}, "bulk_modulus_GPa": {"r²SCAN": 255, "HSE06": 258, "PBEsol": 242}, "elastic_constants_in_r²SCAN_GPa": {"C11": 499, "C12": 162, "C13": 119, "C14": 22, "C24": -22, "C33": 503, "C44": 150, "C56": 22, "C66": 168}, "band_gap_eV": {"r²SCAN": 7.15, "HSE06": 8.17, "PBEsol": 6.04}, "gap_under_pressure_meV_per_GPa": {"r²SCAN": 49.6, "HSE06": 51.3, "PBEsol": 49.4}}, "lowest_form": {"charge": 0, "net_spin_μB": 0, "structure_in_r²SCAN": {"point_group_within_0.1_Å": "1", "in_words": "One Pt lies between the sites, with 2 O at 1.91 to 1.97 Å, 1 Al at 2.20 Å, 3 Al at 2.39 to 2.42 Å and 1 Al at 2.64 Å. One O has 2 Al at 1.74 to 1.85 Å and 1 Pt at 1.91 Å, and lies 0.59 Å from a site of O, which in the perfect crystal has 4 neighbours at a mean 1.91 Å. The host's other largest moves are O by 0.59 Å and Al by 0.51 Å.", "nearest_atoms_Å": ["O -0.38 -0.22 -0.85", "Pt 0.38 0.22 0.85", "Al -1.91 -0.10 -1.68", "Al 0.56 1.30 -1.31", "O 1.58 -0.14 2.37", "Al 0.76 -1.88 0.34", "Al -1.94 -0.23 1.20", "Al 0.53 1.35 2.96", "Al 2.99 -0.12 1.08"]}, "Bader_charges_and_volumes_in_r²SCAN": "Pt -0.57 e and 16.6 Å³; O -1.45 e and 10.0 Å³; the perfect host's Al +2.60 e and 3.1 Å³; the perfect host's O -1.73 e and 12.1 Å³", "elastic_dipole_eV": {"r²SCAN": [36.4, 36.9, 46.9, 1.2, -5.3, 0.2], "HSE06": [35.9, 36.3, 46.4, 1.4, -5.1, 0.4], "PBEsol": [31.9, 33.4, 40.7, 3.4, -5.2, 1.1]}, "relaxation_volume_Å3": {"r²SCAN": 25.3, "HSE06": 24.7, "PBEsol": 23.6}}, "saddle": {"charge": 0, "net_spin_μB": 0, "structure_in_r²SCAN": {"point_group_within_0.1_Å": "1", "in_words": "One Pt lies between the sites, with 1 O at 1.95 Å, 2 O at 2.18 to 2.19 Å and 5 Al at 2.28 to 2.61 Å. One Al lies between the sites, with 3 O at 1.80 to 1.84 Å, 3 O at 2.01 to 2.12 Å, 1 Al at 2.50 Å and 1 Pt at 2.51 Å. One O lies between the sites, with 2 Al at 1.77 to 1.88 Å and 1 Pt at 1.95 Å. A site of Al, which in the perfect crystal has 6 neighbours at a mean 1.91 Å, is empty, with 3 O at 1.92 to 2.05 Å and 2 O at 2.25 Å from its middle. A site of O, which in the perfect crystal has 4 neighbours at a mean 1.91 Å, is empty, with 2 Al at 1.89 to 1.96 Å and 1 Al at 2.15 Å from its middle. The host's other largest moves are O by 0.34 Å and O by 0.32 Å.", "nearest_atoms_Å": ["O -0.25 -1.29 1.45", "Pt -0.31 0.26 0.27", "Al 0.47 0.75 -2.07", "Al 0.41 -2.11 0.03", "O 1.33 2.18 -1.41", "O 1.25 -0.79 -1.51", "O -1.29 0.90 -1.57", "Al -1.99 -0.63 1.72", "O 1.94 0.72 -3.44", "O -0.41 -0.53 -3.45", "O -0.29 2.16 -3.46", "Al 0.54 0.82 2.31", "O -0.45 2.35 0.87", "O -1.40 -2.00 3.23", "O 2.04 0.84 1.06", "Al 0.41 0.78 -4.57", "Al -2.01 2.23 0.05"]}, "Bader_charges_and_volumes_in_r²SCAN": "Pt -0.51 e and 17.4 Å³; Al +2.58 e and 3.1 Å³; O -1.41 e and 9.8 Å³", "elastic_dipole_eV": {"r²SCAN": [35.0, 40.1, 42.0, 1.9, -1.3, -2.6], "HSE06": [34.4, 39.8, 42.2, 2.0, -1.2, -2.7], "PBEsol": [33.0, 37.0, 38.8, 2.0, -1.0, -2.5]}, "relaxation_volume_Å3": {"r²SCAN": 24.6, "HSE06": 24.2, "PBEsol": 24.1}}, "hop": {"largest_moves_between_its_ends": "Pt by (-0.7, -0.6, -0.8) Å and O by (0.0, -0.6, 0.6) Å", "barrier_eV": {"r²SCAN": 1.21, "HSE06": 1.17, "PBEsol": 1.19}, "migration_dipole_eV": {"r²SCAN": [-1.7, 3.5, -4.9, 1.9, -1.3, -2.6], "HSE06": [-1.7, 3.7, -4.3, 2.0, -1.2, -2.7], "PBEsol": [0.3, 4.4, -2.0, 2.0, -1.0, -2.5]}, "migration_volume_Å3": {"r²SCAN": -0.7, "HSE06": -0.5, "PBEsol": 0.5}, "slopes_of_the_barrier": {"meV_per_%_of_biaxial_strain": {"(0 0 1)": {"r²SCAN": -41, "HSE06": -40, "PBEsol": -57}}, "meV_per_%_of_strain_under_uniaxial_stress": {"[1 0 0]": {"r²SCAN": 22, "HSE06": 24, "PBEsol": 10}, "[0 1 0]": {"r²SCAN": -60, "HSE06": -62, "PBEsol": -62}, "[1 1 0]": {"r²SCAN": -6, "HSE06": -5, "PBEsol": -8}}}, "classical_rates_with_an_assumed_prefactor_of_1e13_per_s": {"at_400_°C": {"log10_of_hops_per_s": {"r²SCAN": 3.9, "HSE06": 4.2, "PBEsol": 4.1}, "factor_at_1_GPa_of_pressure": {"r²SCAN": 1.1, "HSE06": 1.1, "PBEsol": 0.94}, "range_of_the_methods_in_decades": 0.3}, "at_1000_°C": {"log10_of_hops_per_s": {"r²SCAN": 8.2, "HSE06": 8.4, "PBEsol": 8.3}, "factor_at_1_GPa_of_pressure": {"r²SCAN": 1.0, "HSE06": 1.0, "PBEsol": 0.97}, "range_of_the_methods_in_decades": 0.2}}}, "agreement_of_the_methods": "Each of the defect's volumes and slopes has 3 methods. Of the 7 that aren't close to zero, they differ on the sign of 1 (the migration volume), and their range is a median 29% of the largest size.", "series_in_r²SCAN": {"hydrostatic_pressure": {"volume_change_%": [-1.5, 0.0, 1.5], "pressure_GPa": [3.96, 0.0, -3.71], "lowest_form": {"change_in_formation_energy_meV": [595, 0, -610], "mean_distance_from_Pt_to_its_2_nearest_O_Å": [1.956, 1.942, 1.935]}, "saddle": {"change_in_formation_energy_meV": [594, 0, -581], "mean_distance_from_Pt_to_its_3_nearest_O_Å": [2.1, 2.106, 2.111]}, "barrier_eV": [1.213, 1.213, 1.242]}, "biaxial_strain_on_(0 0 1)": {"strain_%": [-2.0, -1.0, 0.0, 1.0, 2.0], "stress_GPa": [-12.97, -6.27, 0.0, 5.85, 11.31], "volume_change_per_unit_strain": 1.53, "lowest_form": {"change_in_formation_energy_meV": [971, 496, 0, -528, -1085], "mean_distance_from_Pt_to_its_2_nearest_O_Å": [1.965, 1.957, 1.942, 1.931, 1.925]}, "saddle": {"change_in_formation_energy_meV": [1112, 554, 0, -553, -1109], "mean_distance_from_Pt_to_its_3_nearest_O_Å": [2.092, 2.099, 2.106, 2.113, 2.12]}, "barrier_eV": [1.355, 1.272, 1.213, 1.189, 1.189]}, "uniaxial_stress_along_[1 0 0]_unless_another_is_named": {"strain_%": [-1.0, 0.0, 1.0], "stress_GPa": [-4.31, 0.0, 4.23], "volume_change_per_unit_strain": 0.54, "lowest_form": {"direction": ["[0 1 0]", null, "[1 1 0]"], "change_in_formation_energy_meV": [158, 0, -200], "mean_distance_from_Pt_to_its_2_nearest_O_Å": [1.956, 1.942, 1.952]}, "saddle": {"direction": ["[1 0 0]", null, "[0 1 0]"], "change_in_formation_energy_meV": [156, 0, -251], "mean_distance_from_Pt_to_its_3_nearest_O_Å": [2.107, 2.106, 2.099]}, "barrier_eV": [1.211, 1.213, 1.162]}}, "run_times": ["r²SCAN relaxation and search for lower states of the perfect supercell, in the DFT code (190 atoms): 118 s on 8 vCPUs (AMD EPYC).", "r²SCAN relaxation and search for lower states, in the DFT code (191 atoms): 213 s on 8 vCPUs (Intel Xeon).", "r²SCAN relaxations and searches for lower states under strain of the perfect supercell, in the DFT code, 5 runs (190 atoms): 191 to 291 s each on 8 vCPUs (AMD EPYC).", "r²SCAN relaxations and searches for lower states under strain, in the DFT code (191 atoms): 2,345 s on 8 vCPUs (AMD EPYC 9755).", "r²SCAN saddle search and search for lower states, in the DFT code (191 atoms): 853 s on 8 vCPUs (AMD EPYC 9755).", "r²SCAN saddle searches and searches for lower states under strain, in the DFT code (191 atoms): 1,730 s on 8 vCPUs (AMD EPYC 9755).", "HSE06 relaxation and search for lower states of the perfect supercell, in the DFT code (190 atoms): 35 s on one H200.", "HSE06 relaxation and search for lower states, in the DFT code (191 atoms): 29 s on one H100.", "HSE06 saddle search and search for lower states, in the DFT code (191 atoms): 32 s on one H100.", "PBEsol relaxation and search for lower states of the perfect supercell, in the DFT code (190 atoms): 55 s on 8 vCPUs (AMD EPYC).", "PBEsol relaxation and search for lower states, in the DFT code (191 atoms): 109 s on 8 vCPUs (Intel Xeon).", "PBEsol saddle search and search for lower states, in the DFT code (191 atoms): 115 s on 8 vCPUs (AMD EPYC 9755)."]}